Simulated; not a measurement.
{"formula": "Pb6MoO6(BO3)2", "space_group": "Cmcm", "property": "Bader charges", "method": {"name": "r²SCAN+rVV10, with Bader's analysis of the density", "program": "our DFT code", "known_error": "In our tests on over 100 crystals, our DFT code's and VASP's mean charges of an element differed by 0.01 e in the median, and by about 0.3 e at most, in perchlorates, where our DFT code's match a calculation with all the electrons."}, "notes": ["Sites are numbered by element in the order of the structure's list, and are given only where an element's atoms differ by 0.05 e or more.", "A Bader charge is not an oxidation state: in a salt it's usually smaller, and in an alloy it also counts how the atoms share the space.", "Our own script averages the atoms' charges, and gives any maximum of the density on a bond between two like atoms of a non-metal or metalloid to those atoms.", "The values leave out spin–orbit coupling.", "The remaining notes are on the crystal's structure and ground state.", "The gap in r²SCAN+rVV10 is typically 20 to 30% too narrow, by our tests."], "structure": {"cell": {"a": 18.364, "b": 6.279, "c": 11.717}, "sites": [["Pb", "8g", 0.2074, 0.2017, 0.25], ["Pb", "16h", 0.1042, 0.2621, 0.5918], ["Mo", "4c", 0, 0.2295, 0.25], ["B", "8e", 0.2466, 0, 0], ["O", "8e", 0.1709, 0, 0], ["O", "8f", 0, 0.0684, 0.1264], ["O", "8g", 0.0774, 0.4008, 0.25], ["O", "8g", 0.1465, 0.8728, 0.25], ["O", "16h", 0.2164, 0.4428, 0.5971]], "relaxed_in": "r²SCAN+rVV10", "starting_structure": "a calculated one from the Materials Project"}, "values": {"mean_charges_e": {"Pb": 1.38, "Mo": 2.67, "B": 2.4, "O": -1.31}, "charges_of_unlike_sites_e": {"Pb1": 1.43, "Pb2": 1.36, "O1": -1.49, "O2": -1.07, "O3": -1.11, "O4": -1.23, "O5": -1.5}, "mean_basin_volumes_Å3": {"Pb": 23.7, "Mo": 11.2, "B": 1.5, "O": 15.1}}, "ground_state": {"method": "r²SCAN+rVV10", "program": "our DFT code", "energy_above_hull_meV_per_atom": 0, "magnetic_order": "none"}, "run_times": {"this_property": ["Our DFT code, r²SCAN+rVV10 single point with Bader charges (42 atoms, 72 k-points): 25 s on 16 vCPUs (AMD EPYC)."]}}